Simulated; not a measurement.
{"material": "amorphous Ge₂₃Sb₆Se₄₇S₂₄", "nominal_atomic_percent": {"Ge": 23.0, "S": 24.0, "Sb": 6.0, "Se": 47.0}, "how_its_cells_were_made": "A learned potential (a NEP) cooled 6 melts of about 100 atoms (starting temperature 1200 K) at 0.7 K/ps, under 0.3 GPa, and another, PET-MAD, annealed them. VASP, in r²SCAN+rVV10 without spin, then relaxed each glass's atoms and volume at 0 K. The melts were cooled under a load, which was chosen to bring six trial glasses near their measured densities. So fast a quench leaves more disorder than a real glass has, and the composition may really crystallise or unmix.", "cell": "Number 5 of 6. One cell's values scatter about the glass's.", "atoms_in_the_cell": {"Ge": 23, "S": 24, "Sb": 6, "Se": 47}, "structure": {"method": "A learned potential's quench, last relaxed in r²SCAN+rVV10 by our DFT code.", "cubic_cell_side_angstrom": 14.529, "positions_angstrom": {"Ge": [[6.08, 0.84, 5.8], [1.16, 13.74, 2.15], [14.35, 5.49, 9.17], [3.57, 7.65, 4.27], [11.81, 14.35, 8.39], [7.37, 13.35, 13.61], [10.16, 6.78, 0.47], [0.72, 6.43, 5.92], [5.0, 0.84, 11.89], [2.91, 1.52, 0.29], [11.77, 11.07, 7.27], [0.47, 3.93, 13.73], [4.5, 9.1, 11.43], [6.94, 6.62, 5.16], [9.67, 12.11, 1.25], [7.4, 3.74, 4.26], [8.87, 13.06, 6.66], [13.42, 2.03, 1.77], [10.36, 3.77, 1.92], [3.9, 4.34, 13.17], [4.4, 0.31, 8.36], [12.38, 5.97, 12.2], [9.59, 8.06, 11.87]], "S": [[1.53, 6.41, 8.02], [5.54, 2.46, 4.34], [2.41, 1.13, 8.82], [8.18, 8.71, 10.29], [12.32, 12.28, 9.07], [13.04, 6.68, 6.21], [0.09, 3.95, 1.38], [2.67, 9.08, 0.04], [11.56, 5.22, 3.13], [13.11, 3.87, 12.49], [1.55, 8.29, 5.0], [4.41, 9.53, 3.39], [10.59, 12.08, 5.65], [12.86, 14.3, 11.77], [10.78, 9.3, 8.1], [13.02, 0.05, 6.53], [1.98, 5.52, 13.25], [9.25, 4.77, 0.29], [2.77, 12.4, 1.4], [11.43, 2.15, 0.81], [1.47, 2.04, 13.16], [11.15, 9.62, 11.78], [6.89, 5.61, 3.14], [9.58, 13.33, 13.91]], "Sb": [[1.66, 10.29, 1.95], [2.78, 3.53, 8.33], [4.68, 8.21, 1.21], [12.69, 11.37, 2.56], [9.77, 10.58, 9.95], [2.68, 9.47, 8.64]], "Se": [[2.42, 1.18, 2.58], [13.67, 7.21, 10.64], [8.05, 4.82, 6.29], [6.2, 1.84, 7.95], [11.67, 1.24, 5.18], [7.23, 0.99, 12.65], [0.15, 12.68, 3.98], [4.51, 3.2, 0.61], [12.4, 7.17, 14.22], [5.54, 6.05, 13.46], [9.47, 0.16, 8.3], [0.76, 11.59, 11.17], [2.23, 8.55, 11.04], [7.89, 14.18, 4.82], [4.35, 13.81, 6.22], [13.28, 2.57, 4.13], [1.5, 2.8, 6.21], [7.07, 11.35, 12.36], [7.45, 11.42, 7.66], [3.71, 14.21, 13.54], [10.19, 5.8, 11.35], [4.98, 13.58, 10.26], [6.24, 13.28, 1.16], [5.1, 10.11, 9.41], [1.59, 4.61, 4.7], [6.63, 10.38, 5.71], [8.53, 8.18, 14.01], [5.7, 7.01, 11.34], [8.1, 8.72, 4.92], [5.02, 10.52, 13.31], [1.23, 11.62, 8.82], [3.39, 6.25, 2.4], [10.47, 7.14, 2.8], [12.5, 1.24, 10.17], [12.66, 9.49, 4.37], [10.75, 10.05, 1.3], [8.97, 2.34, 3.19], [14.08, 10.82, 0.49], [0.52, 13.8, 11.77], [7.52, 11.49, 1.98], [4.54, 3.11, 11.19], [14.03, 14.53, 0.66], [4.79, 6.86, 6.14], [0.8, 3.58, 10.04], [13.79, 10.39, 6.22], [12.8, 4.86, 7.45], [11.16, 13.41, 2.56]]}}, "density": {"method": "The volume that VASP's r²SCAN+rVV10 gave after the learned potential's quench.", "known_error": "It was about 4% under the measured density in 32 chalcogenide glasses and films.", "g_per_cm3": 3.73}, "thermal_conductivity": {"method": "Calculated by the harmonic theory of Allen and Feldman, in r²SCAN+rVV10 without spin, by our plane-wave PAW DFT code. That relaxed the cell's atoms again at its volume, to 0.003 eV/Å, and found its force constants by perturbation theory, at 300 eV and Γ. They were interpolated to 4×4×4 wavevectors, with the long-ranged forces of the Born charges. A mode's diffusivity sums its couplings to the others by the heat flux, and we gave that sum's delta function a Gaussian's standard deviation of 0.47 meV, which is four spacings of the lower half of the modes. The modes have Bose–Einstein statistics, and the structure is frozen at every temperature. Anharmonicity, the long free paths of sound waves, any electrons' heat and a film's interfaces are left out.", "known_error": "It usually reads low, and it failed its check on changes. For about 35 chalcogenide glasses and films at room temperature, it gave a median of about 0.75 of the measured value, and 0.6 to 1.15 for eight in ten. Most bulk selenides read about 0.7, as did Ge₂Sb₂Te₅, the best-measured film, while one laboratory's films and two Te-rich glasses mostly read high. It followed the changes among bulk Ge–Ga–Se glasses, but among like tellurides it did worse than assuming none. Other temperatures are unchecked, and many such glasses soften or crystallise below 600 K.", "at_300_k_w_per_m_k": 0.146, "along_x_y_and_z_at_300_k_w_per_m_k": [0.143, 0.147, 0.148], "by_temperature_w_per_m_k": {"100 K": 0.128, "150 K": 0.138, "200 K": 0.142, "250 K": 0.144, "300 K": 0.146, "400 K": 0.147, "500 K": 0.148, "600 K": 0.148}}, "dielectric_response": {"method": "Perturbation theory in r²SCAN+rVV10 by our DFT code, on one shifted k-point, with the ions' part from the harmonic modes at Γ. One soft mode can dominate that part in a cell.", "known_error": "These weren't checked against measurements, and defect levels in a quenched cell's gap can inflate them. In 99 chalcogenide cells the electronic constant was a median 6% above that of a method in VASP, and the static one 9%.", "electronic_dielectric_constant": 5.73, "static_dielectric_constant": 8.04, "mean_born_charges_e": {"Ge": 2.46, "S": -1.4, "Sb": 2.61, "Se": -0.82}}, "run_times": ["r²SCAN+rVV10 relaxation, perturbation theory with a field and Allen–Feldman sums in our DFT code (100 atoms): 872 s on 16 vCPUs (AMD EPYC)."]}